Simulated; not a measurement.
{"formula": "Ce2NCl3", "space_group": "Ibam", "property": "surface energy and band edges", "of": {"face": "(0 1 1)", "termination": "Ce, with Cl at 0.58 Å beneath it as cut"}, "method": {"name": "r²SCAN+U (U = 1 eV on Ce) on a slab, with HSE06 for the band edges that are marked so", "program": "dft", "known_error": "Magnets with a gap are untested, and on ten faces of other crystals ionisation energies were on average 0.8 eV too low in r²SCAN and 0.4 eV off in HSE06, and up to 1.7 and 1.1 too low. No slab in those tests had a U."}, "notes": ["The slab was started in the crystal's magnetic order, and no other was tried at the face.", "The band edges are the crystal's own, and leave out the face's states in the gap.", "The moments are sizes, for each element's outermost atoms, however deep those lie. Each is within a sphere whose radius is about 0.4 of its atom's shortest bond, so a change in that bond at the face changes the value by that alone.", "The cut breaks 11.6 Ce–Cl (3.00 to 3.38 Å) and 3.9 Ce–N (2.33 Å) bonds per nm², for the two new faces together.", "The slab is bare and stoichiometric. A learned potential (PET-OMat) chose its cut and starting positions, from which r²SCAN+U relaxed it, with its middle held. A reconstruction may have been missed.", "The remaining notes are on the crystal's structure and ground state.", "In our tests on UO₂, CeO₂ and CeF₃, the gap in r²SCAN+U was about 1 to 3 eV too narrow (against the measured gaps in Chen and Kaltsoyannis, J. Phys. Chem. C 126, 11426, 2022; Lukens et al., Chemical Science, 2023; and Itoh et al., Journal of Luminescence, 2009).", "r²SCAN+U can choose the wrong magnetic order, or give one to a crystal that really has none."], "caution": "Some of these results are doubtful; see the notes after them.", "values": {"surface_energy_J_per_m2": 0.54, "ionisation_energy_eV": 3.64, "electron_affinity_eV": 1.68, "ionisation_energy_hse06_eV": 4.88, "electron_affinity_hse06_eV": 1.03, "gap_at_face_eV": 1.69, "filled_surface_states_above_valence_top_eV": 0.12, "empty_surface_states_below_conduction_bottom_eV": 0.14, "tensile_surface_stress_averaged_over_directions_N_per_m": -0.1, "outer_atoms_move_out_from_slab_middle_A": {"Ce": -0.53}, "moment_within_spheres_of_topmost_atoms_μB": {"Ce": 0.91}, "their_moment_within_spheres_in_the_crystal_μB": {"Ce": 0.94}}, "structure": {"cell": {"a": 6.892, "b": 13.721, "c": 6.112}, "sites": [["Ce", "8j", 0.1756, 0.0935, 0], ["N", "4a", 0, 0, 0.25], ["Cl", "4b", 0.5, 0, 0.25], ["Cl", "8j", 0.1851, 0.8021, 0]], "relaxed_in": "r²SCAN+U (U = 1 eV on Ce)", "starting_structure": "a measured one from the Crystallography Open Database", "slab": {"atoms": 36, "thickness_A": 16.8, "surface_cell": {"a": 6.89, "b": 8.26, "gamma": 114.6}}}, "ground_state": {"method": "r²SCAN+U", "program": "dft", "energy_above_hull_meV_per_atom": 0, "magnetic_order": "antiferromagnetic", "kind_of_order_is_decided_in_this_method": false}, "notes_on_the_results": {"notes": ["In HSE06 the crystal and the slab may have their open shells in different states, so its band edges are less sure.", "In the slab's middle, the orbitals that have a U started from the crystal's own filling. Near its faces they went on from a thinner slab's, which had started from that too. The free atoms were slightly shaken. Some or all of the outer Ce ions ended in another filling than the crystal's. The outer ions' other fillings weren't searched, and one may lie lower.", "The remaining notes are on the crystal's structure and ground state.", "The magnetic order is undecided, since the lowest states are too close to rank with confidence.", "The gap depends on the order: in r²SCAN+U and on the same k-points, another state, with a net moment of 1.0 μB per formula unit, has a gap that is 0.13 eV narrower."]}, "run_times": {"this_property": ["The learned potential PET-OMat, first guess at the structure, which DFT may not use (12 atoms): 11 s on 4 vCPUs (AMD EPYC).", "The learned potential PET-OMat, screening and relaxations of candidate slabs, 3 runs (at most 96 atoms): from 46 s (1 face) to 6.5 min (12 faces) on 16 vCPUs (AMD EPYC), summing to 9.4 min.", "r²SCAN+U relaxation in a fixed cell, 9 runs (spin-polarised): from 1.7 min (12 atoms, 45 k-points, 5 steps) to 26 min (24 atoms, 9 k-points, cell with vacuum, 12 steps) on 16 vCPUs, summing to 1.8 h.", "r²SCAN+U single point, 6 runs (spin-polarised): from 2.2 min (12 atoms, 48 k-points) to 4.9 min (24 atoms, 4 k-points, cell with vacuum) on 4 vCPUs (Intel Xeon), summing to 21 min.", "r²SCAN+U single point, 6 runs (spin-polarised, cell with vacuum): from 2.5 min (24 atoms, 12 k-points) to 7.2 min (36 atoms, 12 k-points) on 16 vCPUs (Intel Xeon), summing to 27 min.", "r²SCAN+U single point with band energies, 3 runs (36 atoms, bands at 20 k-points, spin-polarised, cell with vacuum): from 6.7 min to 13 min (both of those: 12 k-points) on 16 vCPUs (Intel Xeon), summing to 29 min.", "r²SCAN+U single point with band energies (12 atoms, 32 k-points, bands at 1 k-point, spin-polarised): 94 s on 4 vCPUs (Intel Xeon).", "HSE06 single point with band energies (12 atoms, 32 k-points, bands at 1 k-point, spin-polarised): 6.5 min on 16 vCPUs (Intel Xeon).", "HSE06 single point, with its SCF unconverged, 3 runs (24 atoms, 4 k-points, spin-polarised, cell with vacuum): 3.3 to 6.1 min each on 16 vCPUs, summing to 15 min.", "HSE06 single point, 3 runs (24 atoms, 4 k-points, spin-polarised, cell with vacuum): 30 to 69 min each on 16 vCPUs, summing to 2.4 h.", "Together these used 93 vCPU-hours.", "These runs were for 3 cuts of its faces together."]}}